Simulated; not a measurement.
{"formula": "MgHfGa2", "space_group": "P4/mmm", "property": "relaxed structure and formation energy", "method": {"name": "r²SCAN", "program": "dft", "known_error": "On alloys and other crystals with few anions or none in our tests, it missed measured formation enthalpies by 0.05 eV per atom and volumes by 1.5% on average. Its competing phases and elements may have used any of our builds. Put on one zero, their energies agreed within 0.13 meV per atom in nine of ten, but about one magnetic run in fifty ended in another state."}, "notes": ["A learned potential took the relaxation's first steps, and DFT finished it. No distortion of lower symmetry was looked for, except any that an order of spins or orbitals brings, so the crystal may be unstable against one.", "The values with spin–orbit coupling rest on a further run, with no atom moved. All the others leave it out.", "The hull is built from a list of measured and predicted phases of these elements, in the same method. Most of those were relaxed by a learned potential and then loosely by DFT, which in a few left the potential's cell as it was.", "In our tests the cohesive energies of 22 transition metals missed by 0.4 eV per atom on average, and a compound carries its elements' errors in proportion.", "The states at the Fermi level are averaged over about 0.1 eV.", "The formation energy is relative to hcp Mg, hcp Hf and α-Ga.", "Our list of phases has no other structure of this formula, so none was compared."], "structure": {"cell": {"a": 4.198, "c": 3.967}, "sites": [["Mg", "1a", 0, 0, 0], ["Hf", "1c", 0.5, 0.5, 0], ["Ga", "2e", 0, 0.5, 0.5]], "relaxed_in": "r²SCAN", "before_relaxation": {"source": "a calculated one from the Alexandria database", "space_group": "P4/mmm", "cell": {"a": 4.264, "c": 3.957}, "sites": [["Mg", "1a", 0, 0, 0], ["Hf", "1c", 0.5, 0.5, 0], ["Ga", "2e", 0, 0.5, 0.5]]}}, "values": {"formation_energy_eV_per_atom": -0.364, "energy_above_hull_meV_per_atom": 44, "cohesive_energy_eV_per_atom": 3.8, "band_gap_eV": 0.0, "states_at_fermi_level_per_eV_per_atom": 0.29, "unenhanced_sommerfeld_coefficient_mJ_per_K2_per_mol_of_atoms": 0.69, "density_g_per_cm3": 8.13, "volume_Å3_per_atom": 17.48, "magnetic_order": "none", "formation_energy_with_spin_orbit_eV_per_atom": -0.363, "band_gap_with_spin_orbit_eV": 0.0, "states_at_fermi_level_with_spin_orbit_per_eV_per_atom": 0.29, "dimensions_of_bonding": 3, "is_polar": false, "nearest_neighbours_Å": {"Hf–Ga": 2.89, "Mg–Ga": 2.89}, "neighbours": {"Mg": "8 Ga at 2.89 Å and 4 Hf at 2.97 Å [cuboctahedron]", "Hf": "8 Ga at 2.89 Å and 4 Mg at 2.97 Å [cuboctahedron]", "Ga": "4 Mg at 2.89 Å, 4 Hf at 2.89 Å and 4 Ga at 2.97 Å [cuboctahedron]"}, "shortest_distances_of_other_pairs_Å": {"Mg–Mg": 3.97, "Hf–Hf": 3.97}, "lowest_mixture_of_other_formulas": [{"formula": "Hf2Ga3", "space_group": "Fdd2", "share_of_atoms": 0.625, "formation_energy_eV_per_atom": -0.561, "structure_is_from": "the Materials Project"}, {"formula": "Mg2Ga", "space_group": "P-62c", "share_of_atoms": 0.375, "formation_energy_eV_per_atom": -0.154, "structure_is_from": "the Materials Project"}], "energy_above_that_mixture_meV_per_atom": 44}, "notes_on_the_results": {"notes": ["No lower state came from starting with parallel or opposed spins."]}, "run_times": {"relaxation_and_ground_state": ["The learned potential PET-MAD, first guess at the structure, which DFT may not use (4 atoms): 12 s on 4 vCPUs (Intel Xeon).", "r²SCAN single point, 9 runs: from 4 s (4 atoms, 432 k-points, light settings) to 20 s (8 atoms, 216 k-points, spin-polarised, light settings) on 4 vCPUs, summing to 75 s.", "r²SCAN relaxation (4 atoms, 588 k-points, 4 steps): 5 s on 4 vCPUs (Intel Xeon).", "r²SCAN relaxation (4 atoms, 2,904 k-points, 5 steps): 14 s on 16 vCPUs (Intel Xeon).", "r²SCAN single point with band energies (4 atoms, 600 k-points, bands at 283 k-points): 8 s on 4 vCPUs (AMD EPYC).", "r²SCAN single point with density of states (4 atoms, 2,000 k-points): 13 s on 4 vCPUs (AMD EPYC).", "r²SCAN+SOC single point with density of states (4 atoms, 2,000 k-points): 29 s on 16 vCPUs (AMD EPYC).", "Together these used 19 vCPU-minutes."]}}